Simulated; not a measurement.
{"defect": "a regular Zn atom, as a place where a carrier may trap itself", "place": "6.8 Å into the amorphous InGaZn₄O₇ from interface 1, amorphous InGaZn₄O₇ under amorphous HfO₂", "stack": "amorphous HfO₂ on amorphous InGaZn₄O₇", "series": ["regular sites of one stack as traps, in a stack of amorphous HfO₂ on amorphous InGaZn₄O₇"], "model": "The clean cell has 263 atoms and is 11.0 × 11.0 Å in the plane. It repeats 14 Å of amorphous InGaZn₄O₇ and 12 Å of amorphous HfO₂, with no vacuum. The periodic stack has 14 Å of amorphous InGaZn₄O₇ and 12 Å of amorphous HfO₂, with two abrupt interfaces and no hydrogen. Both glasses were melted and quenched together, with walls to keep their cations from mixing, on the learned potential NEP89, and then annealed on the learned potential PET-MAD, while a restraint kept the layers from polarising along the normal. This one was chosen from 10 that r²SCAN relaxed, by their energies, gaps, built-in fields and odd coordinations. r²SCAN aged it by keeping whichever of 560 local disturbances lowered it, and relaxed its atoms and its period at a fixed area. It is one model of many possible local structures.", "method": "Plane-wave PAW DFT in our DFT code, with waves that fade out about a cutoff of 510 eV and end at 561, the one k-point (¼, ¼, ¼) and 0.01 eV of Gaussian smearing. The meta-GGA r²SCAN and the screened hybrid HSE06 each relaxed all the atoms, at a fixed lattice. The learned potential PET-MAD, which knows no charge, relaxed 40 starts near this site and proposed 10 forms. Rough neutral single points, and then the relaxed states' orbitals, suggested which charges could be stable with the Fermi level between about 0.0 and 2.7 eV on HSE06's scale below. No charge past ±4 was tried, nor past ±2 in a cell that differs from the clean one only by an O atom or an added H. r²SCAN relaxed the likeliest forms, and some that were built by rule, with the charge 0 or −1. In each charge that it held, it also relaxed any new form among the lowest two that another learned potential found from those forms and 32 or more distortions. That search had two rounds, whose starts and forms are counted together, repeats included. The second had more and other distortions, and handed up to twice as many forms to r²SCAN. HSE06 relaxed the lowest of them and further starts, with the charge 0 or −1. Each charge's lowest state was then solved again, in every functional, with a free spin and a search for lower electronic states. A charge counts only if it stays at the defect. Its periodic images are removed by this study's own solution of Komsa and Pasquarello's model, with a Gaussian charge and a fitted dipole between layers of calculated permittivity, lined up at the far atoms. As a check, HSE06 relaxed each state again in a cell of twice the area, without that search. A layer's band edges are calculated apart, in the same functional on a k-mesh, and lined up by the potential at its inner atoms. They are the bulk material's, and lack a thin layer's confinement, though a monolayer's are those of the lone sheet. A crystal's have r²SCAN's shift from spin–orbit coupling, which nothing else has, and a glass's lie in the tails of its bands. No energy has vibrations or temperature.", "known_errors": "Against 10 measured levels of dangling bonds at Si and SiC under SiO₂, HSE06 was 0.58 eV off on average (28% of the gap). That failed our check, as it did no better between like cases than predicting no change. On Si its +1/0 levels were on average 0.31 eV too low (28%), and its 0/−1 levels 0.13 eV too high (12%). On SiC those of a C adatom over a second-layer C, which may not be the measured centre, were 2.01 eV too high (62%). Against 46 measured levels of main-group defects in bulk crystals, placed in the middle of such stacks' channels, HSE06 gave a value for 43, and was 0.13 eV off on average (7% of the gap). That missed our marks, but beat predicting no change between like cases. Against 24 measured levels of transition metals placed likewise, HSE06 was 0.18 eV off on average (13% of the gap). That passed our check. Against 9 measured levels in insulators, which are less surely assigned, HSE06 gave a value for 7, and was 0.54 eV off on average (8% of the insulator's calculated gap), mostly too low. That missed our marks, but beat predicting no change between like cases. Against 36 measured valence offsets at insulators, HSE06 was 0.73 eV off on average (36% of their size), mostly too low. That missed our marks, but beat predicting no change between like cases. HSE06's isotropic hyperfine couplings were a median of 22% from 9 measured ones. That missed our marks, but beat predicting no change between like cases. A 4×4 k-mesh moved r²SCAN's formation energies of seven defects by up to 0.03 eV (about 1%) in a stack on Si that is 12 Å wide, and a Si vacancy's by 0.18 eV (about 5%) in one of 11 Å. The search for forms had one round unless the method says two, and it can miss a lower one, above all in a glass. After one round, a harder search put some charge over 0.1 eV lower in r²SCAN in 18 of 70 random defects, by 0.55 eV on average (19% of those formation energies) and up to 1.3. After two, a third round did so in 8 of 50 others, by 0.47 eV on average (23% of those formation energies) and up to 1.0. A state with fewer than two unpaired electrons had our DFT code's light search for lower electronic states, and its standard one lowered none of 180 such states. In 139 defects, VASP's r²SCAN levels on the same structures differed by 0.02 eV on average (0.8% of the first layer's HSE06 gap).", "notes": ["The clean stack has this site as it stands, so the formation energies are only those of charging or reshaping it.", "None of the other charges that were tried gave HSE06 a deep level in that range. This cell can't show a shallow level.", "In HSE06 the valence band of amorphous HfO₂ reaches into the gap of amorphous InGaZn₄O₇, to 0.31 eV, so a level or a Fermi level under that lies in that band."], "conventions": "Edges, levels and orbitals count from each functional's own valence edge of amorphous InGaZn₄O₇, where that layer comes nearest to the defect. A formation energy has the Fermi level there. Atoms keep their numbers in the clean stack. The near atoms' places count from the defect's centre, with z across the layers. Each is at its periodic image nearest that, so a bond may cross the cell's edge. An IAO charge is an atom's charge in our DFT code's intrinsic atomic orbitals.", "the_site_in_the_clean_stack_in_HSE06": {"atoms": [{"atom": "Zn47", "bonds_angstrom": ["O 1.983", "O 2.022", "O 2.140", "O 2.170"], "bond_angles_degrees": [88.7, 88.8, 89.2, 92.3, 164.2, 176.0], "iao_charge": 1.5}]}, "band_edges_eV": {"HSE06": {"amorphous InGaZn₄O₇": {"valence": 0.0, "conduction": 2.47}, "amorphous HfO₂": {"valence": 0.31, "conduction": 5.87}}, "HISS": {"amorphous InGaZn₄O₇": {"valence": 0.0, "conduction": 3.4}, "amorphous HfO₂": {"valence": 0.34, "conduction": 6.7}}, "TASK": {"amorphous InGaZn₄O₇": {"valence": 0.0, "conduction": 2.25}, "amorphous HfO₂": {"valence": 0.12, "conduction": 5.43}}, "r²SCAN": {"amorphous InGaZn₄O₇": {"valence": 0.0, "conduction": 1.32}, "amorphous HfO₂": {"valence": 0.16, "conduction": 4.61}}}, "lowest held charges as the Fermi level rises through the gap of amorphous InGaZn₄O₇": {"HSE06": ["0"], "HISS": ["0"], "TASK": ["0"], "r²SCAN": ["0"]}, "charge_states": [{"charge": "0", "formation_energy_eV": {"HSE06": 0.0, "HISS": 0.0, "r²SCAN": 0.0}, "in_HSE06": {"net_spin_moment_mu_B": 0, "atoms": [{"atom": "Zn47", "bonds_angstrom": {"O100": 1.986, "O67": 2.03, "O124": 2.138, "O102": 2.169}, "bond_angles_degrees": [88.7, 88.7, 89.2, 92.3, 163.5, 175.7], "iao_charge": 1.5, "iao_charge_in_the_clean_stack": 1.5}], "largest_move_of_a_host_atom_angstrom": {"within 5 Å": 0.02, "beyond": 0.01}, "included_correction_for_periodic_images_eV": 0.0, "near_atoms_angstrom": {"Zn47": [0.0, 0.0, 0.0], "O100": [-0.49, 1.45, 1.27], "O67": [0.37, -1.56, -1.25], "O124": [1.54, -0.73, 1.29], "O102": [-1.9, 0.31, -1.01], "O79": [1.35, 1.91, -0.69], "Zn40": [1.74, -2.33, -0.08], "Ga4": [0.7, 2.83, 0.89], "O204": [0.23, 0.72, -2.98], "Ga5": [-1.56, 0.32, -2.8], "O118": [-2.29, -2.05, 1.15], "Zn59": [2.67, 0.74, 1.9], "Zn49": [-2.78, 1.94, -0.22], "Ga1": [0.77, 2.41, -2.4], "Zn66": [-0.93, -2.95, -1.66], "Ga3": [1.7, -0.53, -3.03], "O110": [3.09, -0.22, -1.89]}}, "change of HSE06's formation energy in a cell of twice the area, eV": 0.0}], "charges_tried_and_not_held": {"HSE06": {"−1": "an electron lay in the stack's own empty states, wholly or in part"}, "r²SCAN": {"−1": "an electron lay in the stack's own empty states, wholly or in part"}}, "run_times": ["r²SCAN relaxation in our DFT code, 4 runs (263 atoms): 108 to 571 s each on 16 vCPUs (AMD EPYC, Intel Xeon, Intel Xeon 6975P-C).", "search of the defect's forms with the learned potential PET-MAD, 2 runs (263 atoms): 129 to 200 s each on 16 vCPUs (Intel Xeon).", "r²SCAN single point with a search for lower states in our DFT code, 2 runs (263 atoms): 173 to 298 s each on 32 vCPUs (AMD EPYC, Intel Xeon).", "r²SCAN rough single points on the proposed forms in our DFT code, 2 runs (263 atoms): 75 to 395 s each on 16 vCPUs (AMD EPYC 9755, Intel Xeon 6975P-C).", "relaxations with a learned potential, and not DFT, 2 runs (263 atoms): 4 to 7 s each on one shared H100.", "HSE06 relaxation in our DFT code, 2 runs (263 to 526 atoms): 42 to 44 s each on one H200.", "HSE06 single point with a search for lower states in our DFT code (263 atoms): 1,211 s on 32 vCPUs (AMD EPYC).", "HSE06 relaxation in our DFT code, 3 runs (263 to 526 atoms): 24 to 46 s each on one H100.", "HSE06 single point with a search for lower states in our DFT code (263 atoms): 62 s on one H100.", "HISS single point with a search for lower states in our DFT code (263 atoms): 80 s on one H100.", "HISS single point with a search for lower states in our DFT code (263 atoms): 1,617 s on 32 vCPUs (AMD EPYC).", "TASK single point with a search for lower states in our DFT code (263 atoms): 19 s on one H100.", "TASK single point with a search for lower states in our DFT code (263 atoms): 174 s on 32 vCPUs (AMD EPYC)."]}